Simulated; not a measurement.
{"formula": "Sc3FeRu2", "space_group": "P4/mmm", "property": "magnetocrystalline anisotropy and orbital moments", "method": {"name": "r²SCAN with spin–orbit coupling, in the projected form, by second variation, summed by tetrahedra", "program": "dft", "known_error": "On 20 ferromagnetic metals in our tests, given their measured structures and orders, it had the measured easy direction for 16 and the anisotropy constant within a factor of two for 10, but another order can reverse its sign. r²SCAN has no unique form for spins that can tilt. On 60 random magnets with small cells, in the DFT code but with smearing, older PAW data and coarser k-meshes, the spin–orbit part in its multicollinear form, which we trust less, differed from the projected form's by a median of 21%, and had the other sign for 6. In the projected form, second variation came within 10% of self-consistent runs for 56 of the 58 of those that had both."}, "notes": ["The anisotropy is for 0 K, and includes the dipolar energy. We haven't tested the orbital moments against measurements.", "An element's sites are numbered as they come in the structure.", "The remaining notes are on the crystal's structure and ground state.", "r²SCAN puts the magnetic metals Cr, Fe and Co too low in energy beside many of their compounds, so one that has been made can seem unstable, most of all where that element is among its competing phases.", "r²SCAN can give a metal moments that are too large, or that the real one lacks, and can choose the wrong order."], "structure": {"cell": {"a": 3.276, "c": 9.3}, "sites": [["Sc", "1a", 0, 0, 0], ["Sc", "2g", 0, 0, 0.33], ["Fe", "1d", 0.5, 0.5, 0.5], ["Ru", "2h", 0.5, 0.5, 0.1768]], "relaxed_in": "r²SCAN", "starting_structure": "a calculated one from the Alexandria database"}, "values": {"anisotropy_constant_MJ_per_m3": -0.6, "anisotropy_energy_meV_per_magnetic_atom": -0.37, "easy_plane_at_right_angles_to": "c", "direction_is_clear_of_the_k_point_error": true, "orbital_moments_μB": {"spins along c": {"Fe": 0.048, "Ru": 0.005}, "spins along a": {"Fe": 0.07, "Ru": 0.008}}}, "ground_state": {"method": "r²SCAN", "program": "dft", "energy_above_hull_meV_per_atom": 90, "magnetic_order": "antiferromagnetic"}, "notes_on_the_results": {"notes": ["In the calculated order, spins are parallel out to 9.27 Å, and opposed in all of the Fe–Fe pairs at 9.30 Å and in none at 9.83 Å. The real crystal's pattern can be another.", "Spin–orbit coupling is added to the collinear state by second variation. In r²SCAN the spin moments within atomic spheres are Sc2 ±0.15, Fe ±2.77, Ru ±0.09 μB.", "The spins lie in the plane at right angles to c. Along c they cost 0.374 meV per magnetic atom more, so K = −0.60 MJ/m³, to within about 0.02 from the k-points and how they are summed.", "In meV per magnetic atom, the energy along a less that along c is made of −0.341 from spin–orbit coupling in second variation with smearing, +0.012 from removing the smearing and −0.045 from the dipolar fields between the atoms (without a sample's shape). Half the change in each element's spin–orbit energy is Sc −0.039, Fe −0.064, Ru −0.238. That splits what two elements cause together equally between them, and would add up to the first part if second order were exact.", "Orbital moments are means over a site's atoms, projected on orthogonalised (Löwdin) atomic orbitals, in second variation, and positive where parallel to the atom's spin.", "The dipolar part is summed over the spin density of the run without spin–orbit coupling. It leaves out each atom's field on itself, taking an atom to be all the points that lie nearest to it. With touching spheres as the atoms, it would be −0.041 meV per magnetic atom, in place of −0.045.", "In its projected form, r²SCAN sees the spin density only along the direction that is being tested, so a tilt of the spins away from that direction has no exchange field.", "The finest k-mesh has 5,292 points. The directions' energies are summed on it by tetrahedra, which have no smearing but converge more slowly with the k-mesh. The density, the spin and orbital moments and the elements' shares have a Gaussian smearing of 0.1 eV. The PAW data and the cutoff, of 561 eV, are the defaults of the DFT code."]}, "run_times": {"this_property": ["r²SCAN single point (12 atoms, 196 k-points, spin-polarised): 45 s on 4 vCPUs (Intel Xeon).", "NumPy and SciPy, dipolar sum over the spin density: 12 s on 4 vCPUs (Intel Xeon).", "r²SCAN single point with force-theorem magnetic anisotropy, continued from the converged state, 3 runs (12 atoms, 196 k-points, spin-polarised): from 2.6 min to 13 min (5,292-point k-mesh for the non-self-consistent bands) on 4 vCPUs (Intel Xeon), summing to 22 min.", "Together these used 92 vCPU-minutes."]}}